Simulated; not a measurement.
{"formula": "InSe2", "space_group": "C2/m", "property": "effective masses", "method": {"name": "r²SCAN+rVV10 without spin–orbit coupling or phonons, as the bare bands' conductivity masses, averaged over each edge's carriers at 300 K", "program": "The DFT code and BoltzTraP2 26.3.1"}, "notes": ["The layers lie in the ab plane.", "A carrier's mass is the harmonic mean over directions.", "The distance to the next band is the least at one k-point, among the states within 0.1 eV of the edge.", "Coordinates of k are in the reciprocal axes of the conventional cell."], "caution": "Some of these results are doubtful; see the notes after them.", "structure": {"cell": {"a": 7.285, "b": 3.909, "c": 11.072, "beta": 96.51}, "sites": [["In", "4i", 0.0213, 0, 0.2512], ["Se", "4i", 0.3174, 0, 0.866], ["Se", "4i", 0.4055, 0, 0.4062]], "relaxed_in": "r²SCAN+rVV10", "starting_structure": "a calculated one from the Alexandria database"}, "values": {"electron_mass_mₑ": 0.19, "electron_masses_by_direction_mₑ": {"along b": 0.15, "at 32° from the normal to the ab plane": 0.15, "at 32° from a": 0.5}, "electron_mass_within_layers_mₑ": 0.2, "electron_density_of_states_mass_mₑ": 0.21, "effective_density_of_conduction_states_at_300_K_per_cm3": 2.4e+18, "conduction_bottom_at": "zone-boundary point k = (0, 0, 0.5)", "distance_to_the_next_conduction_band_eV": 1.58, "hole_mass_mₑ": 0.54, "hole_masses_by_direction_mₑ": {"along b": 0.22, "along c": 1.1, "normal to the bc plane": 10}, "hole_mass_within_layers_mₑ": 0.43, "hole_density_of_states_mass_mₑ": 1.4, "effective_density_of_valence_states_at_300_K_per_cm3": 4.3e+19, "valence_top_at": "zone-boundary point k = (1, 0, 0)", "distance_to_the_next_valence_band_eV": 0.85}, "ground_state": {"method": "r²SCAN+rVV10", "program": "dft", "energy_above_hull_meV_per_atom": 49, "magnetic_order": "none"}, "notes_on_the_results": {"notes": ["The gap of these bands, 0.49 eV, is well under HSE06's with spin–orbit coupling, 0.87, so a light band's mass is probably too light.", "The remaining notes are on the crystal's structure and ground state.", "In r²SCAN+rVV10, a gap as narrow as this crystal's is often half the real one, or less."], "on_the_method": {"known_error": "These bands' gap is far from HSE06's, which our tests don't cover, and a light band's mass can then be off by a factor of two or more."}}, "run_times": {"this_property": ["r²SCAN+rVV10 single point with band energies, 5 runs (6 atoms, 192 k-points): from 7 s (bands at 102 k-points) to 10 s (bands at 320 k-points) on 16 vCPUs (AMD EPYC), summing to 40 s.", "BoltzTraP2, band interpolation and Boltzmann transport (6 atoms, 2 bands, 600 irreducible k-points): 6 s on 4 vCPUs (Intel Xeon).", "Together these used 11 vCPU-minutes."]}}